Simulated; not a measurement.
{"reaction": "PH2(NEtMe) → PH3 + MeN=CHMe", "what": "β-Hydride elimination from NEtMe in (ethylmethylamino)phosphine, in the gas", "ligands": {"NEtMe": "ethylmethylamido"}, "about": "Each species is calculated as one uncharged molecule in vacuum, in its lowest form found, whatever its form in a real solid, liquid or vapour. Molecules are chosen to fill series, and some have never been made.", "series": ["β-Hydride elimination from NEtMe in MH2(NEtMe), in the gas", "β-Hydride elimination from X in PH2X, in the gas"], "method": {"program": "The DFT code, in Gaussian basis sets, with all electrons and scalar relativity (X2C).", "structures": "Shapes, conformers and spins were searched with the learned potential OrbMol-v2. The lowest few of each spin were then relaxed in PBE0-D3(BJ), which also gave the harmonic vibrations. That used x2c-TZVPPall on C and H, and the energies' basis on other atoms.", "energies": "Single points on those structures, each with a search for lower electronic states, in x2c-TZVPPall (quadruple zeta from K on) with added diffuse functions, and with no counterpoise correction. Open shells are unrestricted, and so is a singlet where that lowers it. Each species has the spin that is lowest in ωB97M-V, which is the main method. ωB97M(2) is a double hybrid.", "CCSD(T)": "On restricted Hartree–Fock orbitals, in x2c-TZVPPall, plus MP2's change on going to x2c-QZVPPall with added diffuse functions. Hf to Hg instead have cc-pwCVTZ-PP and cc-pwCVQZ-PP, with core potentials. The valence is correlated, with any shells just under it, and the rest is frozen. It isn't extrapolated to a complete basis.", "thermal_terms": "An ideal gas at 1 bar, of rigid rotors with PBE0-D3(BJ)'s unscaled harmonic vibrations. The entropy of modes under about 100 cm⁻¹ is damped by Grimme's formula. Only one conformer counts, so entropies and free energies of floppy molecules are rough. All the methods share these terms, and the spin–orbit shift.", "charges_and_bond_orders": "Intrinsic charges and spin populations come from the DFT code's own form of intrinsic atomic orbitals, and bond orders are Wiberg–Mayer indices in similar orbitals.", "spin_orbit_coupling": "Only degenerate radicals' first-order lowering is counted, from their PBE0 orbitals, or for a free atom from the DFT code's built-in PBE atom."}, "check_against_measurements": "This kind of step is unchecked, as the check had no such case. On 16 measured enthalpies of reductive elimination (of H2, CH4, SiH4 or a halogen, mostly from groups 13 and 14), ωB97M-V is off by a mean of 11 kJ/mol (3.7%), and passes the marks that were set beforehand.", "check_of_the_search": "Of 139 random reactions that were searched again, with 2.5 times the effort and other random starts, 0 of 263 species and 2 of 32 saddles came out over 4 kJ/mol lower. The largest fall in a barrier was 41 kJ/mol (13%). The reaction enthalpies moved by a mean of 0.1 kJ/mol (0.04%). That leaves out 1 whose repeat hadn't ended.", "products_less_reactants": {"enthalpy_at_298_K_kJ_per_mol": {"ωB97M-V": 59.7, "PBE0-D3(BJ)": 66.1, "r²SCAN-D4": 54.9, "ωB97M(2)": 59.6, "CCSD(T)": 55.5}, "agreement": "The 5 values agree on its sign. They span 11 kJ/mol, or 19% of ωB97M-V's.", "its_parts_kJ_per_mol": {"ωB97M-V electronic energy": 77.4, "spin–orbit shift": 0.0, "PBE0-D3(BJ) zero-point energy": -22.5, "heating to 298 K": 4.7}, "PBE0-D3(BJ)_entropy_at_298_K_J_per_mol_K": 155, "ωB97M-V_Gibbs_energy_at_1_bar_kJ_per_mol": {"298 K": 14, "500 K": -18, "700 K": -50}, "D3(BJ)_dispersion's_part_of_PBE0's_value_kJ_per_mol": 12.5}, "barrier": {"path": "One step, in the reactant's spin, in which a hydrogen moves from the ligand's β carbon to the centre, through a four-membered ring. No other mechanism was searched, and one may be faster.", "search": "It's the lowest found in 16 tries with the learned potential OrbMol-v2, refined in PBE0-D3(BJ). Only the potential's own saddle, which lies close by, was followed downhill to both sides.", "check_against_measurements": "This reaction counts as unchecked, as the check had too few cases like it. A check on 9 measured activation energies (of β-hydride elimination from alkyls of B, Al and Ga, and of the decay of SiH4, Si2H6 and GeH4) missed its marks, as only 5 gave a saddle in PBE0. With ωB97M-V added for such saddles, 9 of the same cases give one, and ωB97M-V is off by a mean of 10 kJ/mol (6.3%), and most on Si2H6, whose saddle lies under its products. Its changes between like molecules are 83% off, and too few are clear for a verdict.", "from_the_separate_reactants_to_the_saddle_without_tunnelling": {"enthalpy_at_298_K_kJ_per_mol": {"ωB97M-V": 335.6, "PBE0-D3(BJ)": 319.6, "r²SCAN-D4": 305.6, "ωB97M(2)": 338.9, "CCSD(T)": 334.8}, "agreement": "The 5 values agree on its sign. They span 33 kJ/mol, or 10% of ωB97M-V's.", "its_parts_kJ_per_mol": {"ωB97M-V electronic energy": 357.9, "spin–orbit shift": 0.0, "PBE0-D3(BJ) zero-point energy": -21.8, "heating to 298 K": -0.5}, "PBE0-D3(BJ)_entropy_at_298_K_J_per_mol_K": -4, "ωB97M-V_Gibbs_energy_at_1_bar_kJ_per_mol": {"298 K": 337, "500 K": 338, "700 K": 338}, "D3(BJ)_dispersion's_part_of_PBE0's_value_kJ_per_mol": 0.1}, "saddle_in_PBE0-D3(BJ)": {"imaginary_wavenumber_cm⁻¹": 621, "breaking": [{"bond": "C–H", "length_Å": 2.175, "order": 0.17}, {"bond": "P–N", "length_Å": 1.803, "order": 0.73}], "forming": [{"bond": "P–H", "length_Å": 1.789, "order": 0.43}], "moving_hydrogen's_intrinsic_charge_e": -0.35, "centre's_intrinsic_charge_e": 0.32, "atoms_Å": "P 0.000 0.000 0.000; H -0.986 0.883 -0.731; H 0.320 1.066 0.880; C 3.149 -0.355 -2.394; C 1.921 -0.461 -1.581; N 1.099 0.520 -1.332; C 1.473 1.905 -1.471; H 2.914 -0.580 -3.442; H 3.868 -1.103 -2.060; H 3.608 0.631 -2.349; H 1.571 -1.450 -1.315; H 1.552 -0.702 0.549; H 1.840 2.122 -2.475; H 2.248 2.157 -0.734; H 0.593 2.515 -1.286"}}, "rates": {"method": "Transition-state theory for this one path, with no tunnelling or recrossing. It's capped where the step or its reverse would outrun the collisions of hard spheres 5 Å across. It's the forward rate alone, in the high-pressure limit, so a small molecule at a reactor's pressure can be far slower, and a surface far faster. The rates aren't checked against measurements, and an error of 10 kJ/mol changes one 8-fold at 300 °C. The methods share their entropies, whose error can be tenfold too, and isn't in the spread.", "200 °C": {"log10_of_the_rate_per_s": {"ωB97M-V": -24.3, "PBE0-D3(BJ)": -22.5, "r²SCAN-D4": -21.0, "ωB97M(2)": -24.6, "CCSD(T)": -24.2}, "spread_across_methods_in_powers_of_ten": 3.7, "in_ωB97M-V": {"set_by": "the saddle", "ΔH_kJ_per_mol": 336, "log10_of_the_prefactor_of_exp(−ΔH/RT)_per_s": 12.8}}, "300 °C": {"log10_of_the_rate_per_s": {"ωB97M-V": -17.7, "PBE0-D3(BJ)": -16.3, "r²SCAN-D4": -15.0, "ωB97M(2)": -18.0, "CCSD(T)": -17.6}, "spread_across_methods_in_powers_of_ten": 3.0, "in_ωB97M-V": {"set_by": "the saddle", "ΔH_kJ_per_mol": 336, "log10_of_the_prefactor_of_exp(−ΔH/RT)_per_s": 12.9}}, "400 °C": {"log10_of_the_rate_per_s": {"ωB97M-V": -13.1, "PBE0-D3(BJ)": -11.8, "r²SCAN-D4": -10.8, "ωB97M(2)": -13.3, "CCSD(T)": -13.0}, "spread_across_methods_in_powers_of_ten": 2.6, "in_ωB97M-V": {"set_by": "the saddle", "ΔH_kJ_per_mol": 337, "log10_of_the_prefactor_of_exp(−ΔH/RT)_per_s": 13.0}}}, "species": [{"species": "PH2(NEtMe)", "name": "(ethylmethylamino)phosphine", "formula": "C3H10NP", "spin": "singlet", "starts_relaxed": {"by the learned potential": 32, "by DFT, until clearly higher": 3}, "in_PBE0-D3(BJ)": {"bonds_to_the_centre": [{"ligand": "H", "count": 1, "distances_Å": {"P–H": 1.421}, "bond_order": 0.95, "relaxed_force_constant_N_per_m": 321, "ligand's_intrinsic_charge_e": -0.03}, {"ligand": "H", "count": 1, "distances_Å": {"P–H": 1.437}, "bond_order": 0.92, "relaxed_force_constant_N_per_m": 292, "ligand's_intrinsic_charge_e": -0.06}, {"ligand": "NEtMe", "count": 1, "distances_Å": {"P–N": 1.697}, "bond_order": 0.96, "relaxed_force_constant_N_per_m": 374, "ligand's_intrinsic_charge_e": -0.25}], "angles_degrees": {"H–P–H": [92], "H–P–N": [98, 103]}, "centre's_charge_e": {"intrinsic": 0.34, "Bader": 1.74}, "dipole_moment_D": 1.48, "highest_filled_level_eV": -6.51, "orbital_gap_eV": 6.24, "zero_point_energy_kJ_per_mol": 338.1, "entropy_at_298_K_J_per_mol_K": 350, "strongest_harmonic_infrared_bands_[cm⁻¹,km/mol]": [[1048, 61], [2272, 128], [2375, 85], [2987, 59], [3120, 50]], "atoms_Å": "P 0.000 0.000 0.000; H -0.818 0.867 -0.774; H -0.112 0.848 1.154; C 3.271 -0.377 0.929; C 2.601 -0.484 -0.432; N 1.503 0.441 -0.655; C 1.871 1.835 -0.730; H 3.693 0.616 1.093; H 4.085 -1.101 1.013; H 2.558 -0.579 1.732; H 3.341 -0.318 -1.223; H 2.213 -1.496 -0.570; H 2.763 1.948 -1.354; H 2.081 2.284 0.251; H 1.062 2.404 -1.188"}}, {"species": "PH3", "name": "phosphine", "formula": "H3P", "spin": "singlet", "starts_relaxed": {"by the learned potential": 16, "by DFT, until clearly higher": 3}, "in_PBE0-D3(BJ)": {"bonds_to_the_centre": [{"ligand": "H", "count": 3, "distances_Å": {"P–H": 1.419}, "bond_order": 1.0, "relaxed_force_constant_N_per_m": 334, "ligand's_intrinsic_charge_e": 0.01}], "angles_degrees": {"H–P–H": [93]}, "centre's_charge_e": {"intrinsic": -0.03, "Bader": 1.5}, "dipole_moment_D": 0.63, "highest_filled_level_eV": -7.89, "orbital_gap_eV": 7.65, "zero_point_energy_kJ_per_mol": 62.8, "entropy_at_298_K_J_per_mol_K": 210, "strongest_harmonic_infrared_bands_[cm⁻¹,km/mol]": [[1002, 17], [1131, 22], [2407, 29], [2418, 100]], "atoms_Å": "P 0.000 0.000 0.000; H 1.240 -0.593 -0.353; H 0.581 1.280 0.195; H 0.134 -0.353 1.368"}}, {"species": "MeN=CHMe", "name": "N-methylethanimine", "formula": "C3H7N", "smiles": "CC=NC", "spin": "singlet"}], "run_times": ["search over shapes, conformers and spins, with the learned potential OrbMol-v2, 3 runs (4 to 15 atoms): 12 to 36 s each on 4 vCPUs (AMD EPYC).", "PBE0-D3(BJ) relaxations and vibrations, in the DFT code, 3 runs (4 to 15 atoms): 8 to 113 s each on 4 vCPUs (AMD EPYC).", "single points in four functionals, with PBE0's charges and bond orders, in the DFT code, 4 runs (4 to 15 atoms): 10 to 114 s each on 4 vCPUs (AMD EPYC).", "CCSD(T) in a triple-zeta basis, and MP2 in a quadruple-zeta one, in the DFT code, 2 runs (15 atoms): 54 to 61 s each on 16 vCPUs (AMD EPYC).", "CCSD(T) in a triple-zeta basis, and MP2 in a quadruple-zeta one, in the DFT code (4 atoms): 3 s on 4 vCPUs (AMD EPYC).", "CCSD(T) in a triple-zeta basis, and MP2 in a quadruple-zeta one, in the DFT code (11 atoms): 12 s on 8 vCPUs (AMD EPYC).", "search for the saddle point, with the learned potential OrbMol-v2 (15 atoms): 196 s on 4 vCPUs (AMD EPYC).", "PBE0-D3(BJ) saddle search and vibrations, in the DFT code (15 atoms): 125 s on 4 vCPUs (AMD EPYC)."]}